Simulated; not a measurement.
{"formula": "Cs3TlTe4", "space_group": "Immm", "property": "refractive index and optical absorption", "method": {"name": "r²SCAN+rVV10 by independent particles, moved to HSE06's gap, without excitons, local fields, phonons or spin–orbit coupling", "program": "dft", "known_error": "In our tests on 54 crystals with direct gaps over 1.2 eV, it missed the refractive index measured below the gap by 3% on average, while Abbe numbers were about a quarter too high, and absorption near the edge was often only half the measured."}, "notes": ["Local fields, which are strong in a molecule or a molecular ion, would lower the index most along its bonds, and can halve the birefringence. If p, d or f levels of Tl and Te form a band edge, spin–orbit coupling mixes them, which can brighten a weak or forbidden transition, though not one that parity forbids, and can shrink the spread between polarisations.", "Coordinates of k are in the reciprocal axes of the conventional cell."], "caution": "Some of these results are doubtful; see the notes after them.", "values": {"refractive_index_at_long_wavelengths": 2.52, "electronic_permittivity": 6.58, "refractive_index_at_589_nm": 2.54, "refractive_index_at_589_nm_by_polarisation": {"along a": 1.98, "along b": 3.3, "along c": 2.34}, "birefringence_at_long_wavelengths": 1.103, "birefringence_at_589_nm": 1.324, "abbe_number": null, "onset_of_direct_absorption_at_1_per_μm_eV": 0.83, "onset_above_band_gap_eV": 0.2, "onset_of_direct_absorption_at_10_per_μm_eV": 1.92, "direct_absorption_at_589_nm_per_μm": 22, "efficiency_of_an_ideal_solar_cell_0.5_μm_thick_by_direct_absorption_percent": 16.4}, "structure": {"cell": {"a": 5.594, "b": 6.98, "c": 20.513}, "sites": [["Cs", "2a", 0, 0, 0], ["Cs", "4j", 0.5, 0, 0.2983], ["Tl", "2c", 0.5, 0.5, 0], ["Te", "8l", 0, 0.3004, 0.3786]], "relaxed_in": "r²SCAN+rVV10", "starting_structure": "a calculated one from the Alexandria database"}, "ground_state": {"method": "r²SCAN+rVV10", "program": "dft", "energy_above_hull_meV_per_atom": 91, "magnetic_order": "none"}, "notes_on_the_results": {"notes": ["Every transition is moved up by 0.30 eV, which makes the least direct gap 0.83 eV, as in HSE06. The band gap in HSE06 is 0.63 eV, and without phonons nothing is absorbed between the two.", "The transition across r²SCAN+rVV10's least direct gap, at a point near k = (0.17, 0.5, 0.5), is weak: its Kane energy 2|p|²/m is 0.10 eV, as a mean over polarisations (0.00 along a, 0.02 along b and 0.29 along c). The first transition at that point whose mean Kane energy is 1 eV or more lies 2.16 eV higher.", "Some polarisation reaches 1 per μm at 0.83 eV, and at 1.79 eV all of them do, a spread of 0.95 eV. By axis, it is first reached at 1.79 eV along a, 1.45 eV along b and 0.83 eV along c.", "Up to 8 eV, the mean ε₂, smoothed by 0.1 eV, has 5 peaks, of which the lowest in energy and the most prominent are 2.4 at 0.9 eV, 6.8 at 2.0 eV, 4.3 at 3.4 eV and 7.6 at 4.7 eV.", "Light of 589 nm lies above the direct gap, so the index there is the real part of a complex one, which we haven't tested and which can change fast with the wavelength. The mean index doesn't rise from 656 nm to 486, where it is 3.01 and 2.28, so it has no Abbe number.", "The mean indices, the absorption, its onsets and the efficiency are from n and k averaged over the three principal polarisations, whose permittivities are the eigenvalues of the complex tensor. The electronic permittivity is the mean of those eigenvalues in the static limit, and so needn't be the mean index squared. At 589 nm the three polarisations have indices of 1.98, 2.34 and 3.30, and coefficients 4πk/λ of 0.37, 4.0 and 63 per μm. Where the polarisations differ much, a real film or powder can be far from their mean, depending on its grains' size and orientation.", "Sunlight (AM1.5G) offers 61.4 mA/cm² above the band gap of 0.63 eV, of which a film 500 nm thick on a mirror, with no reflection at its front, absorbs 50.7 by direct transitions. With only the radiative loss of a perfect absorber with that gap, a film's efficiency would be 16.4%.", "Spin–orbit coupling, which is left out, narrows the least direct gap by 0.15 eV, and may move the onsets by as much.", "The onsets share the error of HSE06's gap. In our tests on 27 semiconductors to which it gave under 1 eV, HSE06 missed the measured gap by 0.2 eV on average.", "The remaining notes are on the crystal's structure and ground state.", "In r²SCAN+rVV10, a gap as narrow as this crystal's is often half the real one, or less."]}, "run_times": {"this_property": ["HSE06 single point with band energies (8 atoms, 48 k-points, bands at 4 k-points): 31 s on 16 vCPUs (Intel Xeon).", "r²SCAN+rVV10 single point with independent-particle optics (8 atoms, 80 k-points, 40-point k-mesh for the optics, 117 bands, k·p interpolation between the k-points): 86 s on 4 vCPUs (Intel Xeon).", "r²SCAN+rVV10 single point with independent-particle optics (8 atoms, 80 k-points, 1 k-point for the optics, 17 empty bands): 49 s on 4 vCPUs (Intel Xeon).", "Together these used 17 vCPU-minutes."]}}